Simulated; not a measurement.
{"formula": "Th5Fe19P12", "space_group": "C2/m", "property": "orbital make-up of the electronic states", "method": {"name": "r²SCAN, with Löwdin's projections of the states", "program": "our DFT code", "known_error": "In our tests on 61 crystals, our DFT code and VASP agreed within 0.05 eV on a centre and 1 point on a share nine times in ten, but another choice of orbitals often changes a share by 10 to 60% of itself, and typically moves a centre by 0.1 eV, or by 0.3 for an early metal's d and 0.7 for a metal's p."}, "notes": ["Our DFT code projects the states on free atoms' orbitals, made orthogonal by Löwdin's method, and our own script averages over energy, so counts and shares are approximate.", "A shell's centre is the mean energy of the middle 80% of its filled states, over all its element's atoms, and its marks are the means around their 10% and 90% points. Its count includes its share of the bonds, so a formally empty shell has one too.", "Energies are from the Fermi level, and states are counted down to −12 eV, or −17 for Th 6d and P 3p. A shell may have gaps between its marks, so its centre is a mean and needn't be a level. Weight in a distant band can pull a mark far out, and the centre too.", "Densities of states are of both spins, and are converged to about 5%, except beside narrow peaks and in dips. Those at the Fermi level are averaged over about 0.1 eV, so beside a steep edge they take in its tail.", "The rest of the states lies in shells that aren't named, such as most elements' outer s, or in no orbital, as between the atoms. Most metals' empty p shells aren't projected on, so their neighbours' counts and shares take in part of that weight.", "The d shell of Th is wide enough to take in part of the neighbours' states, so its weight in the filled states and at the Fermi level can be too high.", "The f shell of Th is empty in the free atom, so its count is mixed in from other states, and its weight in the filled states and at the Fermi level depends much on the projection.", "These states are calculated without spin–orbit coupling, which would split Th 5f and Th 6d.", "The remaining notes are on the crystal's structure and ground state.", "r²SCAN puts the magnetic metals Cr, Fe and Co too low in energy beside many of their compounds, so one that has been made can seem unstable, most of all where that element is among its competing phases.", "In square sheets of Fe in tetrahedra, r²SCAN gives moments that are too large, and often a gap. Real crystals with such sheets are mostly metals, with smaller moments or, as in FeSe and LiFeAs, no magnetic order.", "r²SCAN can give a metal moments that are too large, or that the real one lacks, and can choose the wrong order."], "structure": {"cell": {"a": 29.241, "b": 3.808, "c": 9.555, "beta": 103.63}, "sites": [["Th", "2a", 0, 0, 0], ["Th", "4i", 0.0796, 0, 0.6961], ["Th", "4i", 0.3201, 0, 0.7204], ["Fe", "2d", 0, 0.5, 0.5], ["Fe", "4i", 0.0258, 0, 0.3613], ["Fe", "4i", 0.1176, 0, 0.4064], ["Fe", "4i", 0.1578, 0, 0.9974], ["Fe", "4i", 0.2021, 0, 0.7671], ["Fe", "4i", 0.2585, 0, 0.4045], ["Fe", "4i", 0.2795, 0, 0.9941], ["Fe", "4i", 0.3429, 0, 0.4044], ["Fe", "4i", 0.4093, 0, 0.0178], ["Fe", "4i", 0.4326, 0, 0.7825], ["P", "4i", 0.1028, 0, 0.1463], ["P", "4i", 0.1991, 0, 0.5237], ["P", "4i", 0.2363, 0, 0.1617], ["P", "4i", 0.3489, 0, 0.1578], ["P", "4i", 0.4218, 0, 0.5395], ["P", "4i", 0.4848, 0, 0.2189]], "relaxed_in": "r²SCAN", "starting_structure": "a calculated one from the Materials Project"}, "values": {"filled_shells": {"Th 6d": {"electrons_per_atom": 3.1, "centre_eV": -3.6, "lower_mark_eV": null, "upper_mark_eV": -0.8}, "Th 5f": {"electrons_per_atom": 0.7, "centre_eV": -2.16, "lower_mark_eV": -5.6, "upper_mark_eV": -0.4}, "Fe 3d": {"electrons_per_atom": 6.8, "centre_eV": -2.73, "lower_mark_eV": -5.1, "upper_mark_eV": -0.8}, "P 3p": {"electrons_per_atom": 3.8, "centre_eV": -4.84, "lower_mark_eV": -6.9, "upper_mark_eV": -1.8}}, "states_at_the_fermi_level_per_eV_per_atom": 0.41, "mean_states_per_eV_per_atom_in_ranges_from_the_fermi_level": {"−1.5 to 0 eV": 0.76, "−0.3 to 0 eV": 0.49, "0 to 0.3 eV": 0.53, "0 to 1.5 eV": 0.77}, "shares_at_the_fermi_level_percent": {"Fe 3d": 72, "P 3p": 8, "Th 6d": 7, "Th 5f": 6, "the rest": 7}, "states_at_the_fermi_level_per_eV_per_atom_of_its_element": {"Th 6d": 0.22, "Th 5f": 0.18, "Fe 3d": 0.56, "P 3p": 0.098}}, "ground_state": {"method": "r²SCAN", "program": "our DFT code", "energy_above_hull_meV_per_atom": 56, "magnetic_order": "antiferromagnetic"}, "notes_on_the_results": {"notes": ["Part of Th 6d lies far down, among the s bands, which pull its lower mark down to −9.6 eV, so that isn't given as a value.", "Within 1.5 eV of the Fermi level the density of states, per eV and atom and averaged over about 0.1 eV, is highest (0.98) at −1.20 eV. Within 1.5 eV of the Fermi level it is lowest (0.41) at −0.05 eV."]}, "run_times": {"this_property": ["Our DFT code, r²SCAN single point with density of states (72 atoms, 300 k-points, 1,156-point k-mesh for the density of states, spin-polarised): 62 min on 32 vCPUs (Intel Xeon)."]}}